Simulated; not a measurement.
{"material": "amorphous Ti₀.₈Nb₀.₂O₂.₁ on GaN", "family": "amorphous insulators on GaN and silicon carbide", "design": {"channel": "GaN", "host": "Ti", "guest": "Nb", "share": 0.2, "nitrogen": 0}, "what": "one periodic stack of amorphous Ti₀.₈Nb₀.₂O₂.₁ and GaN(0001), with two interfaces", "formula": "Ga120Nb6Ti24H18N120O72", "method": "Quenched from the melt with the learned potential PET-MAD, and partly relaxed in r²SCAN with the channel's inner planes held. The barriers use this stack's line-up, HSE06 edges for the channel, and dielectric-dependent PBE0 edges for the vibrating glass. The channel is two mirrored halves, whose backs are capped with hydrogen and face each other across a gap.", "check_against_measurements": {"summary": "Barriers for holes were compared with 18 photoemission values from three groups, mostly of simple oxides on GaN. A change of insulator within one group's values was 0.63 eV off, against 1.03 eV for predicting no change, but among the metal oxides alone it was hardly better than predicting no change. Barriers for electrons failed the same check (1.6 eV off, no better than no change), and oxynitrides, the interface's own dipole and the other properties are unchecked.", "properties": {"barrier for holes": {"bar": "missed, with an error in a change of 0.63 eV, where 0.5 was allowed and predicting no change gives 1.03", "least_change_taken_as_resolved": "0.65 eV"}}, "failed": {"barrier for electrons": "an error in a change of 1.63 eV, against a bar of 0.50 and 1.60 for predicting no change"}}, "known_limit": "Against 12 measured cases on GaN and SiC, ten of this method's conduction edges were within about 0.8 eV, as often high as low. MgO's was about 3 eV too low, and that of an oxide of Al and Ti 1.5 eV too high. So a change in the barrier for electrons between insulators was no better than predicting none.", "caveats": ["By our own rule, a cell is partly crystallised if its cations' strongest Bragg peak is over half a perfect crystal's. Glassy ones have 0.15 to 0.4 of it, and some lie between.", "The hybrid's gaps of these glasses can miss those of real films by about 2 eV either way. Silica's is 9.9 eV against a measured 8.9 (Afanas'ev and Stesmans, 2000), and MgO's barriers on GaN are 2.3 eV for holes and 0.1 for electrons, against a measured 1.2 and 2.8 (Supardan and colleagues, 2019)."], "against_photoemission": "This very pair wasn't compared. In the check's TiO₂ on GaN, the insulator's conduction edge over the channel's valence edge is 0.53 eV above one group's measured value, and the barrier for holes is 0.34 eV above one group's measured value. This design may miss by another amount.", "quench_ps": 13.8, "partly_crystallised": false, "strongest_bragg_peak_of_the_cations": 0.249, "barriers_ev": {"electrons": 0.858, "holes": 0.658}, "r2scan_gap_at_one_k_point_ev": 2.32, "largest_force_left_ev_angstrom": 0.088, "structure_from_learned_potential": {"lattice_angstrom": [[9.567, 5.524, 0.0], [-9.567, 5.524, 0.0], [0.0, 0.0, 45.248]], "sites_fractional": [["Ga", 0.9943, 0.5053, 0.6193], ["Ga", 0.1617, 0.8358, 0.6198], ["Ga", 0.9955, 0.0027, 0.6199], ["Ga", 0.1593, 0.3359, 0.6203], ["Ga", 0.3275, 0.6692, 0.6202], ["Ga", 0.3275, 0.1705, 0.6205], ["Ga", 0.4901, 0.5005, 0.6204], ["Ga", 0.6622, 0.8364, 0.6212], ["Ga", 0.4968, 0.004, 0.6189], ["Ga", 0.6631, 0.3384, 0.6174], ["Ga", 0.8308, 0.6705, 0.6196], ["Ga", 0.8322, 0.1733, 0.6192], ["N", 0.1625, 0.6701, 0.6055], ["N", 0.3291, 0.0042, 0.6065], ["N", 0.1612, 0.1705, 0.6059], ["N", 0.3246, 0.5015, 0.6053], ["N", 0.4948, 0.8341, 0.6059], ["N", 0.4924, 0.3354, 0.6058], ["N", 0.6606, 0.6679, 0.6073], ["N", 0.8296, 0.0031, 0.6059], ["N", 0.6647, 0.1718, 0.6049], ["N", 0.8306, 0.5058, 0.6042], ["N", 0.9964, 0.8373, 0.6054], ["N", 0.9965, 0.3388, 0.6055], ["Ga", 0.1664, 0.667, 0.5627], ["Ga", 0.3326, 0.0006, 0.563], ["Ga", 0.1659, 0.1673, 0.5629], ["Ga", 0.3318, 0.5001, 0.5627], ["Ga", 0.4993, 0.8329, 0.5629], ["Ga", 0.4984, 0.3336, 0.5627], ["Ga", 0.6658, 0.6668, 0.5634], ["Ga", 0.8329, 0.0001, 0.5629], ["Ga", 0.6668, 0.1673, 0.5622], ["Ga", 0.8337, 0.5012, 0.562], ["Ga", 0.9997, 0.8338, 0.5627], ["Ga", 1.0, 0.3341, 0.5626], ["N", 0.0, 0.5, 0.5485], ["N", 0.1667, 0.8333, 0.5485], ["N", 0.0, 0.0, 0.5485], ["N", 0.1667, 0.3333, 0.5485], ["N", 0.3333, 0.6667, 0.5485], ["N", 0.3333, 0.1667, 0.5485], ["N", 0.5, 0.5, 0.5485], ["N", 0.6667, 0.8333, 0.5485], ["N", 0.5, 0.0, 0.5485], ["N", 0.6667, 0.3333, 0.5485], ["N", 0.8333, 0.6667, 0.5485], ["N", 0.8333, 0.1667, 0.5485], ["Ga", 0.0, 0.5, 0.5053], ["Ga", 0.1667, 0.8333, 0.5053], ["Ga", 0.0, 0.0, 0.5053], ["Ga", 0.1667, 0.3333, 0.5053], ["Ga", 0.3333, 0.6667, 0.5053], ["Ga", 0.3333, 0.1667, 0.5053], ["Ga", 0.5, 0.5, 0.5053], ["Ga", 0.6667, 0.8333, 0.5053], ["Ga", 0.5, 0.0, 0.5053], ["Ga", 0.6667, 0.3333, 0.5053], ["Ga", 0.8333, 0.6667, 0.5053], ["Ga", 0.8333, 0.1667, 0.5053], ["N", 0.1667, 0.6667, 0.4911], ["N", 0.3333, 1.0, 0.4911], ["N", 0.1667, 0.1667, 0.4911], ["N", 0.3333, 0.5, 0.4911], ["N", 0.5, 0.8333, 0.4911], ["N", 0.5, 0.3333, 0.4911], ["N", 0.6667, 0.6667, 0.4911], ["N", 0.8333, 1.0, 0.4911], ["N", 0.6667, 0.1667, 0.4911], ["N", 0.8333, 0.5, 0.4911], ["N", 0.0, 0.8333, 0.4911], ["N", 1.0, 0.3333, 0.4911], ["Ga", 0.1667, 0.6667, 0.4479], ["Ga", 0.3333, 1.0, 0.4479], ["Ga", 0.1667, 0.1667, 0.4479], ["Ga", 0.3333, 0.5, 0.4479], ["Ga", 0.5, 0.8333, 0.4479], ["Ga", 0.5, 0.3333, 0.4479], ["Ga", 0.6667, 0.6667, 0.4479], ["Ga", 0.8333, 1.0, 0.4479], ["Ga", 0.6667, 0.1667, 0.4479], ["Ga", 0.8333, 0.5, 0.4479], ["Ga", 0.0, 0.8333, 0.4479], ["Ga", 1.0, 0.3333, 0.4479], ["N", 0.0, 0.5, 0.4337], ["N", 0.1667, 0.8333, 0.4337], ["N", 0.0, 0.0, 0.4337], ["N", 0.1667, 0.3333, 0.4337], ["N", 0.3333, 0.6667, 0.4337], ["N", 0.3333, 0.1667, 0.4337], ["N", 0.5, 0.5, 0.4337], ["N", 0.6667, 0.8333, 0.4337], ["N", 0.5, 0.0, 0.4337], ["N", 0.6667, 0.3333, 0.4337], ["N", 0.8333, 0.6667, 0.4337], ["N", 0.8333, 0.1667, 0.4337], ["Ga", 0.0, 0.5, 0.3905], ["Ga", 0.1667, 0.8333, 0.3905], ["Ga", 0.0, 0.0, 0.3905], ["Ga", 0.1667, 0.3333, 0.3905], ["Ga", 0.3333, 0.6667, 0.3905], ["Ga", 0.3333, 0.1667, 0.3905], ["Ga", 0.5, 0.5, 0.3905], ["Ga", 0.6667, 0.8333, 0.3905], ["Ga", 0.5, 0.0, 0.3905], ["Ga", 0.6667, 0.3333, 0.3905], ["Ga", 0.8333, 0.6667, 0.3905], ["Ga", 0.8333, 0.1667, 0.3905], ["N", 0.1667, 0.6667, 0.3763], ["N", 0.3333, 1.0, 0.3763], ["N", 0.1667, 0.1667, 0.3763], ["N", 0.3333, 0.5, 0.3763], ["N", 0.5, 0.8333, 0.3763], ["N", 0.5, 0.3333, 0.3763], ["N", 0.6667, 0.6667, 0.3763], ["N", 0.8333, 1.0, 0.3763], ["N", 0.6667, 0.1667, 0.3763], ["N", 0.8333, 0.5, 0.3763], ["N", 0.0, 0.8333, 0.3763], ["N", 1.0, 0.3333, 0.3763], ["H", 0.3333, 1.0, 0.3538], ["H", 0.1667, 0.1667, 0.3538], ["H", 0.3333, 0.5, 0.3538], ["H", 0.5, 0.8333, 0.3538], ["H", 0.6667, 0.6667, 0.3538], ["H", 0.6667, 0.1667, 0.3538], ["H", 0.8333, 0.5, 0.3538], ["H", 0.0, 0.8333, 0.3538], ["H", 1.0, 0.3333, 0.3538], ["Ga", 0.0009, 0.499, 0.0021], ["Ga", 0.1682, 0.8333, 0.0009], ["Ga", 0.9996, 1.0, 0.0004], ["Ga", 0.1639, 0.3331, 0.0002], ["Ga", 0.3347, 0.6667, 0.0015], ["Ga", 0.3356, 0.1698, 0.9979], ["Ga", 0.499, 0.499, 0.9986], ["Ga", 0.6693, 0.8378, 0.9986], ["Ga", 0.496, 0.9957, 0.001], ["Ga", 0.6671, 0.3312, 0.0005], ["Ga", 0.8316, 0.6638, 0.0014], ["Ga", 0.8369, 0.1674, 0.0026], ["N", 0.1684, 0.6688, 0.0149], ["N", 0.3313, 0.0024, 0.0141], ["N", 0.1683, 0.167, 0.013], ["N", 0.3332, 0.4995, 0.014], ["N", 0.5017, 0.8335, 0.0145], ["N", 0.5007, 0.3343, 0.0139], ["N", 0.6646, 0.6671, 0.0127], ["N", 0.8354, 0.9982, 0.0153], ["N", 0.665, 0.1624, 0.0143], ["N", 0.8321, 0.4976, 0.0144], ["N", 0.0008, 0.8321, 0.0143], ["N", 0.002, 0.334, 0.0161], ["Ga", 0.1672, 0.6673, 0.0579], ["Ga", 0.333, 0.0009, 0.0574], ["Ga", 0.1673, 0.1668, 0.0568], ["Ga", 0.3335, 0.4997, 0.0572], ["Ga", 0.5009, 0.8337, 0.0575], ["Ga", 0.4997, 0.3334, 0.057], ["Ga", 0.6657, 0.6668, 0.0567], ["Ga", 0.8335, 0.9991, 0.0578], ["Ga", 0.6664, 0.1661, 0.0575], ["Ga", 0.833, 0.4994, 0.0577], ["Ga", 0.0005, 0.8335, 0.0575], ["Ga", 0.0009, 0.3334, 0.0583], ["N", 0.0, 0.5, 0.0715], ["N", 0.1667, 0.8333, 0.0715], ["N", 0.0, 0.0, 0.0715], ["N", 0.1667, 0.3333, 0.0715], ["N", 0.3333, 0.6667, 0.0715], ["N", 0.3333, 0.1667, 0.0715], ["N", 0.5, 0.5, 0.0715], ["N", 0.6667, 0.8333, 0.0715], ["N", 0.5, 0.0, 0.0715], ["N", 0.6667, 0.3333, 0.0715], ["N", 0.8333, 0.6667, 0.0715], ["N", 0.8333, 0.1667, 0.0715], ["Ga", 0.0, 0.5, 0.1148], ["Ga", 0.1667, 0.8333, 0.1148], ["Ga", 0.0, 0.0, 0.1148], ["Ga", 0.1667, 0.3333, 0.1148], ["Ga", 0.3333, 0.6667, 0.1148], ["Ga", 0.3333, 0.1667, 0.1148], ["Ga", 0.5, 0.5, 0.1148], ["Ga", 0.6667, 0.8333, 0.1148], ["Ga", 0.5, 0.0, 0.1148], ["Ga", 0.6667, 0.3333, 0.1148], ["Ga", 0.8333, 0.6667, 0.1148], ["Ga", 0.8333, 0.1667, 0.1148], ["N", 0.1667, 0.6667, 0.1289], ["N", 0.3333, 1.0, 0.1289], ["N", 0.1667, 0.1667, 0.1289], ["N", 0.3333, 0.5, 0.1289], ["N", 0.5, 0.8333, 0.1289], ["N", 0.5, 0.3333, 0.1289], ["N", 0.6667, 0.6667, 0.1289], ["N", 0.8333, 1.0, 0.1289], ["N", 0.6667, 0.1667, 0.1289], ["N", 0.8333, 0.5, 0.1289], ["N", 0.0, 0.8333, 0.1289], ["N", 1.0, 0.3333, 0.1289], ["Ga", 0.1667, 0.6667, 0.1722], ["Ga", 0.3333, 1.0, 0.1722], ["Ga", 0.1667, 0.1667, 0.1722], ["Ga", 0.3333, 0.5, 0.1722], ["Ga", 0.5, 0.8333, 0.1722], ["Ga", 0.5, 0.3333, 0.1722], ["Ga", 0.6667, 0.6667, 0.1722], ["Ga", 0.8333, 1.0, 0.1722], ["Ga", 0.6667, 0.1667, 0.1722], ["Ga", 0.8333, 0.5, 0.1722], ["Ga", 0.0, 0.8333, 0.1722], ["Ga", 1.0, 0.3333, 0.1722], ["N", 0.0, 0.5, 0.1863], ["N", 0.1667, 0.8333, 0.1863], ["N", 0.0, 0.0, 0.1863], ["N", 0.1667, 0.3333, 0.1863], ["N", 0.3333, 0.6667, 0.1863], ["N", 0.3333, 0.1667, 0.1863], ["N", 0.5, 0.5, 0.1863], ["N", 0.6667, 0.8333, 0.1863], ["N", 0.5, 0.0, 0.1863], ["N", 0.6667, 0.3333, 0.1863], ["N", 0.8333, 0.6667, 0.1863], ["N", 0.8333, 0.1667, 0.1863], ["Ga", 0.0, 0.5, 0.2296], ["Ga", 0.1667, 0.8333, 0.2296], ["Ga", 0.0, 0.0, 0.2296], ["Ga", 0.1667, 0.3333, 0.2296], ["Ga", 0.3333, 0.6667, 0.2296], ["Ga", 0.3333, 0.1667, 0.2296], ["Ga", 0.5, 0.5, 0.2296], ["Ga", 0.6667, 0.8333, 0.2296], ["Ga", 0.5, 0.0, 0.2296], ["Ga", 0.6667, 0.3333, 0.2296], ["Ga", 0.8333, 0.6667, 0.2296], ["Ga", 0.8333, 0.1667, 0.2296], ["N", 0.1667, 0.6667, 0.2437], ["N", 0.3333, 1.0, 0.2437], ["N", 0.1667, 0.1667, 0.2437], ["N", 0.3333, 0.5, 0.2437], ["N", 0.5, 0.8333, 0.2437], ["N", 0.5, 0.3333, 0.2437], ["N", 0.6667, 0.6667, 0.2437], ["N", 0.8333, 1.0, 0.2437], ["N", 0.6667, 0.1667, 0.2437], ["N", 0.8333, 0.5, 0.2437], ["N", 0.0, 0.8333, 0.2437], ["N", 1.0, 0.3333, 0.2437], ["H", 0.3333, 1.0, 0.2663], ["H", 0.1667, 0.1667, 0.2663], ["H", 0.3333, 0.5, 0.2663], ["H", 0.5, 0.8333, 0.2663], ["H", 0.6667, 0.6667, 0.2663], ["H", 0.6667, 0.1667, 0.2663], ["H", 0.8333, 0.5, 0.2663], ["H", 0.0, 0.8333, 0.2663], ["H", 1.0, 0.3333, 0.2663], ["Ti", 0.3142, 0.5065, 0.6837], ["O", 0.1339, 0.327, 0.6625], ["Ti", 0.8127, 0.819, 0.8166], ["O", 0.8741, 0.1723, 0.9635], ["O", 0.3162, 0.7779, 0.8366], ["O", 0.4118, 0.8543, 0.8988], ["Ti", 0.3564, 0.2132, 0.7985], ["O", 0.4445, 0.9821, 0.9603], ["O", 0.2567, 0.3379, 0.7098], ["O", 0.6469, 0.0852, 0.9234], ["Ti", 0.6699, 0.0217, 0.6751], ["Ti", 0.3712, 0.4359, 0.7446], ["O", 0.625, 0.7068, 0.8107], ["O", 0.3594, 0.1907, 0.9558], ["Nb", 0.9949, 0.8216, 0.9415], ["Nb", 0.9814, 0.841, 0.6907], ["O", 0.1197, 0.0147, 0.7084], ["O", 0.5358, 0.1737, 0.7332], ["O", 0.4596, 0.8978, 0.7646], ["Ti", 0.1688, 0.1682, 0.684], ["O", 0.5678, 0.9603, 0.8163], ["Ti", 0.3172, 0.8001, 0.9375], ["O", 0.8901, 0.0347, 0.9077], ["Ti", 0.906, 0.0858, 0.87], ["O", 0.8525, 0.6738, 0.9605], ["O", 0.749, 0.1329, 0.7708], ["Nb", 0.387, 0.9753, 0.742], ["O", 0.0032, 0.9764, 0.9593], ["O", 0.5766, 0.5456, 0.7551], ["O", 0.8192, 0.795, 0.7113], ["Ti", 0.9838, 0.3619, 0.6874], ["O", 0.2032, 0.9034, 0.756], ["O", 0.177, 0.3375, 0.9588], ["O", 0.3297, 0.4755, 0.7798], ["O", 0.948, 0.795, 0.9028], ["O", 0.9351, 0.2451, 0.7202], ["O", 0.3993, 0.2902, 0.7529], ["O", 0.1441, 0.8941, 0.8241], ["O", 0.9208, 0.8276, 0.785], ["O", 0.0158, 0.7008, 0.7057], ["Ti", 0.2534, 0.387, 0.8717], ["O", 0.6677, 0.8679, 0.6612], ["O", 0.5261, 0.0233, 0.6585], ["O", 0.824, 0.3686, 0.702], ["O", 0.8505, 0.6818, 0.6606], ["O", 0.2815, 0.4604, 0.9124], ["Ti", 0.2436, 0.6955, 0.8722], ["O", 0.0104, 0.003, 0.6609], ["O", 0.4519, 0.057, 0.8549], ["O", 0.4958, 0.1667, 0.9019], ["O", 0.4462, 0.5995, 0.7156], ["O", 0.3883, 0.4756, 0.8433], ["O", 0.9718, 0.5009, 0.66], ["Ti", 0.3332, 0.3509, 0.9373], ["Ti", 0.6655, 0.9534, 0.7843], ["O", 0.3008, 0.1829, 0.6609], ["O", 0.3205, 0.1972, 0.8384], ["O", 0.1788, 0.6508, 0.9158], ["Nb", 0.0247, 0.8239, 0.8599], ["O", 0.2031, 0.5244, 0.8658], ["O", 0.7212, 0.0645, 0.8681], ["Ti", 0.6011, 0.3768, 0.7441], ["O", 0.6508, 0.825, 0.753], ["Ti", 0.5646, 0.0367, 0.886], ["Ti", 0.7793, 0.0386, 0.938], ["O", 0.3184, 0.8471, 0.709], ["O", 0.8114, 0.9798, 0.8048], ["O", 0.1412, 0.5191, 0.7022], ["O", 0.344, 0.69, 0.9607], ["O", 0.3981, 0.0765, 0.7916], ["Ti", 0.4762, 0.5277, 0.8084], ["O", 0.5172, 0.3914, 0.8032], ["O", 0.9751, 0.3391, 0.9091], ["O", 0.6695, 0.3872, 0.6561], ["O", 0.1703, 0.1175, 0.7866], ["O", 0.6511, 0.3022, 0.9603], ["O", 0.6853, 0.8806, 0.9591], ["O", 0.9201, 0.9459, 0.8517], ["Ti", 0.5159, 0.16, 0.9419], ["O", 0.1496, 0.8205, 0.6604], ["O", 0.0792, 0.6942, 0.8671], ["O", 0.6669, 0.4828, 0.7105], ["Nb", 0.759, 0.219, 0.7353], ["O", 0.8336, 0.1813, 0.6605], ["O", 0.7491, 0.3715, 0.7572], ["Ti", 0.6384, 0.6972, 0.7296], ["Ti", 0.18, 0.7079, 0.6872], ["O", 0.4749, 0.4777, 0.9579], ["O", 0.1647, 0.8257, 0.957], ["Ti", 0.343, 0.1437, 0.8745], ["O", 0.6566, 0.0435, 0.7145], ["O", 0.0222, 0.4896, 0.9629], ["O", 0.4346, 0.5015, 0.6591], ["O", 0.8604, 0.7058, 0.8404], ["O", 0.1863, 0.9907, 0.8826], ["O", 0.2962, 0.6532, 0.6611], ["Nb", 0.1091, 0.4544, 0.9315], ["Ti", 0.7941, 0.5002, 0.6808], ["O", 0.3376, 0.2879, 0.8967], ["Ti", 0.1092, 0.934, 0.7863], ["Ti", 0.4073, 0.9518, 0.8212], ["O", 0.0828, 0.2376, 0.8638]]}, "structure_after_r2scan": {"lattice_angstrom": [[9.567, 5.524, 0.0], [-9.567, 5.524, 0.0], [0.0, 0.0, 45.248]], "sites_fractional": [["Ga", 0.9978, 0.503, 0.6196], ["Ga", 0.1646, 0.8335, 0.6202], ["Ga", 0.9985, 0.0009, 0.6203], ["Ga", 0.1628, 0.334, 0.6205], ["Ga", 0.3304, 0.6666, 0.6202], ["Ga", 0.3309, 0.1686, 0.6205], ["Ga", 0.4937, 0.4994, 0.6203], ["Ga", 0.6651, 0.8346, 0.6208], ["Ga", 0.5005, 0.0023, 0.6194], ["Ga", 0.6663, 0.3363, 0.6177], ["Ga", 0.834, 0.6684, 0.6197], ["Ga", 0.8351, 0.1716, 0.6192], ["N", 0.1654, 0.6684, 0.6057], ["N", 0.3322, 0.0021, 0.6068], ["N", 0.1644, 0.1686, 0.6061], ["N", 0.328, 0.4996, 0.6055], ["N", 0.4974, 0.8324, 0.606], ["N", 0.4964, 0.3342, 0.6061], ["N", 0.6642, 0.6664, 0.6072], ["N", 0.8331, 0.0018, 0.606], ["N", 0.6676, 0.17, 0.605], ["N", 0.8339, 0.5039, 0.6045], ["N", 0.9996, 0.8358, 0.6057], ["N", 0.0, 0.3372, 0.6057], ["Ga", 0.1667, 0.6668, 0.5628], ["Ga", 0.3331, 0.0003, 0.5632], ["Ga", 0.1662, 0.1671, 0.563], ["Ga", 0.3322, 0.4999, 0.5628], ["Ga", 0.4996, 0.8328, 0.563], ["Ga", 0.4991, 0.3335, 0.5628], ["Ga", 0.6663, 0.6667, 0.5634], ["Ga", 0.8335, 0.0001, 0.563], ["Ga", 0.6671, 0.1671, 0.5624], ["Ga", 0.8341, 0.501, 0.5622], ["Ga", 0.0001, 0.8338, 0.5628], ["Ga", 0.0004, 0.3341, 0.5627], ["N", 0.0, 0.5, 0.5485], ["N", 0.1667, 0.8333, 0.5485], ["N", 0.0, 0.0, 0.5485], ["N", 0.1667, 0.3333, 0.5485], ["N", 0.3333, 0.6667, 0.5485], ["N", 0.3333, 0.1667, 0.5485], ["N", 0.5, 0.5, 0.5485], ["N", 0.6667, 0.8333, 0.5485], ["N", 0.5, 0.0, 0.5485], ["N", 0.6667, 0.3333, 0.5485], ["N", 0.8333, 0.6667, 0.5485], ["N", 0.8333, 0.1667, 0.5485], ["Ga", 0.0, 0.5, 0.5053], ["Ga", 0.1667, 0.8333, 0.5053], ["Ga", 0.0, 0.0, 0.5053], ["Ga", 0.1667, 0.3333, 0.5053], ["Ga", 0.3333, 0.6667, 0.5053], ["Ga", 0.3333, 0.1667, 0.5053], ["Ga", 0.5, 0.5, 0.5053], ["Ga", 0.6667, 0.8333, 0.5053], ["Ga", 0.5, 0.0, 0.5053], ["Ga", 0.6667, 0.3333, 0.5053], ["Ga", 0.8333, 0.6667, 0.5053], ["Ga", 0.8333, 0.1667, 0.5053], ["N", 0.1667, 0.6667, 0.4911], ["N", 0.3333, 1.0, 0.4911], ["N", 0.1667, 0.1667, 0.4911], ["N", 0.3333, 0.5, 0.4911], ["N", 0.5, 0.8333, 0.4911], ["N", 0.5, 0.3333, 0.4911], ["N", 0.6667, 0.6667, 0.4911], ["N", 0.8333, 1.0, 0.4911], ["N", 0.6667, 0.1667, 0.4911], ["N", 0.8333, 0.5, 0.4911], ["N", 0.0, 0.8333, 0.4911], ["N", 1.0, 0.3333, 0.4911], ["Ga", 0.1667, 0.6667, 0.4479], ["Ga", 0.3333, 1.0, 0.4479], ["Ga", 0.1667, 0.1667, 0.4479], ["Ga", 0.3333, 0.5, 0.4479], ["Ga", 0.5, 0.8333, 0.4479], ["Ga", 0.5, 0.3333, 0.4479], ["Ga", 0.6667, 0.6667, 0.4479], ["Ga", 0.8333, 1.0, 0.4479], ["Ga", 0.6667, 0.1667, 0.4479], ["Ga", 0.8333, 0.5, 0.4479], ["Ga", 0.0, 0.8333, 0.4479], ["Ga", 1.0, 0.3333, 0.4479], ["N", 0.0, 0.5, 0.4337], ["N", 0.1667, 0.8333, 0.4337], ["N", 0.0, 0.0, 0.4337], ["N", 0.1667, 0.3333, 0.4337], ["N", 0.3333, 0.6667, 0.4337], ["N", 0.3333, 0.1667, 0.4337], ["N", 0.5, 0.5, 0.4337], ["N", 0.6667, 0.8333, 0.4337], ["N", 0.5, 0.0, 0.4337], ["N", 0.6667, 0.3333, 0.4337], ["N", 0.8333, 0.6667, 0.4337], ["N", 0.8333, 0.1667, 0.4337], ["Ga", 0.0, 0.5, 0.3905], ["Ga", 0.1667, 0.8333, 0.3905], ["Ga", 0.0, 0.0, 0.3905], ["Ga", 0.1667, 0.3333, 0.3905], ["Ga", 0.3333, 0.6667, 0.3905], ["Ga", 0.3333, 0.1667, 0.3905], ["Ga", 0.5, 0.5, 0.3905], ["Ga", 0.6667, 0.8333, 0.3905], ["Ga", 0.5, 0.0, 0.3905], ["Ga", 0.6667, 0.3333, 0.3905], ["Ga", 0.8333, 0.6667, 0.3905], ["Ga", 0.8333, 0.1667, 0.3905], ["N", 0.1667, 0.6667, 0.3763], ["N", 0.3333, 1.0, 0.3763], ["N", 0.1667, 0.1667, 0.3763], ["N", 0.3333, 0.5, 0.3763], ["N", 0.5, 0.8333, 0.3763], ["N", 0.5, 0.3333, 0.3763], ["N", 0.6667, 0.6667, 0.3763], ["N", 0.8333, 1.0, 0.3763], ["N", 0.6667, 0.1667, 0.3763], ["N", 0.8333, 0.5, 0.3763], ["N", 0.0, 0.8333, 0.3763], ["N", 1.0, 0.3333, 0.3763], ["H", 0.3333, 1.0, 0.3538], ["H", 0.1667, 0.1667, 0.3538], ["H", 0.3333, 0.5, 0.3538], ["H", 0.5, 0.8333, 0.3538], ["H", 0.6667, 0.6667, 0.3538], ["H", 0.6667, 0.1667, 0.3538], ["H", 0.8333, 0.5, 0.3538], ["H", 0.0, 0.8333, 0.3538], ["H", 1.0, 0.3333, 0.3538], ["Ga", 0.0026, 0.4975, 0.0016], ["Ga", 0.1693, 0.8316, 0.0005], ["Ga", 0.0012, 0.998, 1.0], ["Ga", 0.1653, 0.3309, 0.0002], ["Ga", 0.336, 0.6655, 0.0017], ["Ga", 0.3371, 0.1677, 0.9979], ["Ga", 0.4994, 0.4967, 0.9984], ["Ga", 0.6709, 0.8373, 0.9984], ["Ga", 0.497, 0.9942, 0.001], ["Ga", 0.6679, 0.3296, 0.0003], ["Ga", 0.8329, 0.6627, 0.0011], ["Ga", 0.8382, 0.1656, 0.0021], ["N", 0.1697, 0.6675, 0.0148], ["N", 0.3323, 0.0006, 0.0141], ["N", 0.1696, 0.165, 0.0131], ["N", 0.3342, 0.4979, 0.014], ["N", 0.5033, 0.8326, 0.0145], ["N", 0.5019, 0.3327, 0.0139], ["N", 0.6656, 0.6658, 0.0124], ["N", 0.8372, 0.997, 0.0152], ["N", 0.6665, 0.161, 0.0142], ["N", 0.8338, 0.4964, 0.0141], ["N", 0.002, 0.8304, 0.0143], ["N", 0.0032, 0.3323, 0.0159], ["Ga", 0.1672, 0.6672, 0.0577], ["Ga", 0.3329, 0.0007, 0.0573], ["Ga", 0.1673, 0.1664, 0.0567], ["Ga", 0.3335, 0.4994, 0.0572], ["Ga", 0.5012, 0.8337, 0.0575], ["Ga", 0.4998, 0.3332, 0.0569], ["Ga", 0.6658, 0.6667, 0.0565], ["Ga", 0.8338, 0.9991, 0.0576], ["Ga", 0.6666, 0.1658, 0.0574], ["Ga", 0.8331, 0.4993, 0.0574], ["Ga", 0.0006, 0.8334, 0.0574], ["Ga", 0.0009, 0.3332, 0.0581], ["N", 0.0, 0.5, 0.0715], ["N", 0.1667, 0.8333, 0.0715], ["N", 0.0, 0.0, 0.0715], ["N", 0.1667, 0.3333, 0.0715], ["N", 0.3333, 0.6667, 0.0715], ["N", 0.3333, 0.1667, 0.0715], ["N", 0.5, 0.5, 0.0715], ["N", 0.6667, 0.8333, 0.0715], ["N", 0.5, 0.0, 0.0715], ["N", 0.6667, 0.3333, 0.0715], ["N", 0.8333, 0.6667, 0.0715], ["N", 0.8333, 0.1667, 0.0715], ["Ga", 0.0, 0.5, 0.1148], ["Ga", 0.1667, 0.8333, 0.1148], ["Ga", 0.0, 0.0, 0.1148], ["Ga", 0.1667, 0.3333, 0.1148], ["Ga", 0.3333, 0.6667, 0.1148], ["Ga", 0.3333, 0.1667, 0.1148], ["Ga", 0.5, 0.5, 0.1148], ["Ga", 0.6667, 0.8333, 0.1148], ["Ga", 0.5, 0.0, 0.1148], ["Ga", 0.6667, 0.3333, 0.1148], ["Ga", 0.8333, 0.6667, 0.1148], ["Ga", 0.8333, 0.1667, 0.1148], ["N", 0.1667, 0.6667, 0.1289], ["N", 0.3333, 1.0, 0.1289], ["N", 0.1667, 0.1667, 0.1289], ["N", 0.3333, 0.5, 0.1289], ["N", 0.5, 0.8333, 0.1289], ["N", 0.5, 0.3333, 0.1289], ["N", 0.6667, 0.6667, 0.1289], ["N", 0.8333, 1.0, 0.1289], ["N", 0.6667, 0.1667, 0.1289], ["N", 0.8333, 0.5, 0.1289], ["N", 0.0, 0.8333, 0.1289], ["N", 1.0, 0.3333, 0.1289], ["Ga", 0.1667, 0.6667, 0.1722], ["Ga", 0.3333, 1.0, 0.1722], ["Ga", 0.1667, 0.1667, 0.1722], ["Ga", 0.3333, 0.5, 0.1722], ["Ga", 0.5, 0.8333, 0.1722], ["Ga", 0.5, 0.3333, 0.1722], ["Ga", 0.6667, 0.6667, 0.1722], ["Ga", 0.8333, 1.0, 0.1722], ["Ga", 0.6667, 0.1667, 0.1722], ["Ga", 0.8333, 0.5, 0.1722], ["Ga", 0.0, 0.8333, 0.1722], ["Ga", 1.0, 0.3333, 0.1722], ["N", 0.0, 0.5, 0.1863], ["N", 0.1667, 0.8333, 0.1863], ["N", 0.0, 0.0, 0.1863], ["N", 0.1667, 0.3333, 0.1863], ["N", 0.3333, 0.6667, 0.1863], ["N", 0.3333, 0.1667, 0.1863], ["N", 0.5, 0.5, 0.1863], ["N", 0.6667, 0.8333, 0.1863], ["N", 0.5, 0.0, 0.1863], ["N", 0.6667, 0.3333, 0.1863], ["N", 0.8333, 0.6667, 0.1863], ["N", 0.8333, 0.1667, 0.1863], ["Ga", 0.0, 0.5, 0.2296], ["Ga", 0.1667, 0.8333, 0.2296], ["Ga", 0.0, 0.0, 0.2296], ["Ga", 0.1667, 0.3333, 0.2296], ["Ga", 0.3333, 0.6667, 0.2296], ["Ga", 0.3333, 0.1667, 0.2296], ["Ga", 0.5, 0.5, 0.2296], ["Ga", 0.6667, 0.8333, 0.2296], ["Ga", 0.5, 0.0, 0.2296], ["Ga", 0.6667, 0.3333, 0.2296], ["Ga", 0.8333, 0.6667, 0.2296], ["Ga", 0.8333, 0.1667, 0.2296], ["N", 0.1667, 0.6667, 0.2437], ["N", 0.3333, 1.0, 0.2437], ["N", 0.1667, 0.1667, 0.2437], ["N", 0.3333, 0.5, 0.2437], ["N", 0.5, 0.8333, 0.2437], ["N", 0.5, 0.3333, 0.2437], ["N", 0.6667, 0.6667, 0.2437], ["N", 0.8333, 1.0, 0.2437], ["N", 0.6667, 0.1667, 0.2437], ["N", 0.8333, 0.5, 0.2437], ["N", 0.0, 0.8333, 0.2437], ["N", 1.0, 0.3333, 0.2437], ["H", 0.3333, 1.0, 0.2663], ["H", 0.1667, 0.1667, 0.2663], ["H", 0.3333, 0.5, 0.2663], ["H", 0.5, 0.8333, 0.2663], ["H", 0.6667, 0.6667, 0.2663], ["H", 0.6667, 0.1667, 0.2663], ["H", 0.8333, 0.5, 0.2663], ["H", 0.0, 0.8333, 0.2663], ["H", 1.0, 0.3333, 0.2663], ["Ti", 0.3223, 0.4974, 0.684], ["O", 0.1433, 0.3238, 0.6627], ["Ti", 0.8166, 0.7995, 0.8164], ["O", 0.8775, 0.168, 0.9632], ["O", 0.326, 0.7714, 0.8378], ["O", 0.4163, 0.8498, 0.8996], ["Ti", 0.3617, 0.196, 0.7976], ["O", 0.4458, 0.977, 0.9605], ["O", 0.2643, 0.3279, 0.7099], ["O", 0.6508, 0.0821, 0.9242], ["Ti", 0.6796, 0.0166, 0.6749], ["Ti", 0.3796, 0.4213, 0.7447], ["O", 0.629, 0.6857, 0.8123], ["O", 0.3603, 0.1822, 0.9561], ["Nb", 0.9969, 0.8155, 0.9409], ["Nb", 0.993, 0.8314, 0.6902], ["O", 0.1323, 0.0041, 0.7082], ["O", 0.547, 0.1618, 0.7322], ["O", 0.4746, 0.8862, 0.7621], ["Ti", 0.1755, 0.157, 0.6842], ["O", 0.5746, 0.945, 0.8147], ["Ti", 0.3207, 0.7948, 0.9376], ["O", 0.8987, 0.0255, 0.9081], ["Ti", 0.9072, 0.0667, 0.8699], ["O", 0.8545, 0.6694, 0.9604], ["O", 0.7657, 0.1229, 0.7706], ["Nb", 0.3961, 0.9619, 0.741], ["O", 0.0067, 0.9706, 0.9593], ["O", 0.5844, 0.5275, 0.7558], ["O", 0.8316, 0.7844, 0.711], ["Ti", 0.9934, 0.3526, 0.6878], ["O", 0.2136, 0.8851, 0.7564], ["O", 0.1799, 0.3304, 0.959], ["O", 0.3352, 0.4571, 0.7802], ["O", 0.9524, 0.7847, 0.9023], ["O", 0.9466, 0.2345, 0.7197], ["O", 0.4081, 0.2746, 0.7529], ["O", 0.1483, 0.8798, 0.8237], ["O", 0.924, 0.8075, 0.7846], ["O", 0.0214, 0.6871, 0.7058], ["Ti", 0.2502, 0.3715, 0.8718], ["O", 0.6754, 0.8624, 0.661], ["O", 0.5352, 0.0197, 0.6589], ["O", 0.8366, 0.3622, 0.7031], ["O", 0.8569, 0.6726, 0.6605], ["O", 0.2844, 0.4511, 0.9124], ["Ti", 0.2478, 0.6841, 0.8725], ["O", 0.0177, 0.9983, 0.6613], ["O", 0.4661, 0.0519, 0.8548], ["O", 0.5006, 0.1611, 0.9019], ["O", 0.4567, 0.5853, 0.7163], ["O", 0.3878, 0.4553, 0.8443], ["O", 0.9848, 0.4991, 0.6607], ["Ti", 0.3337, 0.3421, 0.9371], ["Ti", 0.6759, 0.9405, 0.7827], ["O", 0.3089, 0.1764, 0.6612], ["O", 0.3219, 0.1775, 0.8376], ["O", 0.185, 0.6439, 0.9159], ["Nb", 0.0301, 0.8094, 0.8595], ["O", 0.2042, 0.5119, 0.866], ["O", 0.7225, 0.0447, 0.8691], ["Ti", 0.6095, 0.3624, 0.7429], ["O", 0.6635, 0.8054, 0.7533], ["Ti", 0.5697, 0.029, 0.8865], ["Ti", 0.7849, 0.0356, 0.9372], ["O", 0.3246, 0.8342, 0.7083], ["O", 0.8163, 0.9611, 0.8045], ["O", 0.1517, 0.5112, 0.7029], ["O", 0.3484, 0.6857, 0.9609], ["O", 0.411, 0.0645, 0.791], ["Ti", 0.4779, 0.5086, 0.8092], ["O", 0.5202, 0.3749, 0.8045], ["O", 0.9786, 0.3296, 0.9095], ["O", 0.6822, 0.3752, 0.6571], ["O", 0.1759, 0.0982, 0.7856], ["O", 0.6522, 0.2976, 0.9604], ["O", 0.6899, 0.8794, 0.9589], ["O", 0.9233, 0.9272, 0.8519], ["Ti", 0.5178, 0.1546, 0.9418], ["O", 0.1532, 0.814, 0.6608], ["O", 0.0827, 0.6784, 0.8671], ["O", 0.6815, 0.4815, 0.7108], ["Nb", 0.7698, 0.2084, 0.7353], ["O", 0.8428, 0.1774, 0.6605], ["O", 0.7539, 0.3566, 0.7578], ["Ti", 0.6501, 0.6771, 0.7295], ["Ti", 0.184, 0.6942, 0.6869], ["O", 0.4749, 0.4689, 0.9579], ["O", 0.1654, 0.8184, 0.9571], ["Ti", 0.3473, 0.1317, 0.8741], ["O", 0.6694, 0.0336, 0.7146], ["O", 0.0274, 0.4844, 0.9628], ["O", 0.4436, 0.4946, 0.6594], ["O", 0.8667, 0.6881, 0.8402], ["O", 0.1972, 0.973, 0.8827], ["O", 0.3024, 0.6445, 0.661], ["Nb", 0.1126, 0.447, 0.9314], ["Ti", 0.8075, 0.494, 0.6809], ["O", 0.3294, 0.2695, 0.8966], ["Ti", 0.1129, 0.9141, 0.7856], ["Ti", 0.4191, 0.9435, 0.8213], ["O", 0.08, 0.2209, 0.8632]]}, "definitions": "The barrier for holes is the channel's valence edge less the insulator's, and that for electrons is the insulator's conduction edge less the channel's. By our own rule, the glass's valence edge passes over one filled level for every 20 anions, which in oxides usually puts it 0.2 to 0.7 eV under the highest, and with nitrogen can put it further. Its conduction edge passes over up to as many empty levels that are spread over fewer than ten atoms.", "run_times": ["r²SCAN and HSE06 on the channel's crystal (4 atoms): 11 s on 16 vCPUs (Intel Xeon).", "melt, quench and vibrations of the glass with PET-MAD, 6 runs (93 atoms): 1,350 to 1,424 s each on 4 vCPUs (AMD EPYC).", "r²SCAN relaxation of the glass in the DFT code, 6 runs (93 atoms): 85 to 488 s each on 16 vCPUs (AMD EPYC, Intel Xeon).", "levels of the glass in the DFT code, once with HSE06 and twice with dielectric-dependent PBE0, 6 runs (93 atoms): 209 to 400 s each on 16 vCPUs (AMD EPYC, Intel Xeon).", "melt and quench of the insulator on the channel with PET-MAD, 10 runs (270 atoms): 705 to 1,493 s each on 16 vCPUs (AMD EPYC, Intel Xeon).", "r²SCAN relaxation of the stack in the DFT code, 10 runs (360 atoms): 375 to 621 s each on 16 vCPUs (AMD EPYC, Intel Xeon)."]}